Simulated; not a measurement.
{"formula": "Hf3Pt12Zn", "space_group": "P4/mmm", "property": "plasma frequency and Fermi velocity", "method": {"name": "r²SCAN", "program": "The DFT code and BoltzTraP2 26.3.1", "known_error": "In our tests on 28 metals, its plasma frequencies missed the measured ones by 13% in the median and were mostly too high, most of all in the magnets Fe and FeSn, at 1.7 and 2.6 times the measured."}, "notes": ["BoltzTraP2 interpolated the bands from 1356 irreducible k-points. The sums over the Fermi surface are at 300 K, without spin–orbit coupling. The plasma frequency is Drude's, unscreened. All electrons are taken to have one mean free path λ, which isn't calculated. Correlations that make electrons heavier are left out."], "structure": {"cell": {"a": 3.989, "c": 15.84}, "sites": [["Hf", "1a", 0, 0, 0], ["Hf", "2g", 0, 0, 0.2572], ["Pt", "1c", 0.5, 0.5, 0], ["Pt", "1d", 0.5, 0.5, 0.5], ["Pt", "2h", 0.5, 0.5, 0.2522], ["Pt", "4i", 0, 0.5, 0.1265], ["Pt", "4i", 0, 0.5, 0.3786], ["Zn", "1b", 0, 0, 0.5]], "relaxed_in": "r²SCAN", "starting_structure": "a calculated one from the Alexandria database"}, "values": {"plasma_frequency_eV": 2.83, "rms_fermi_velocity_1e5_m_per_s": 3.44, "resistivity_times_mean_free_path_1e-16_ohm_m2": 24.5, "lowest_plasma_frequency_eV": 2.13, "highest_plasma_frequency_eV": 3.13, "resistivity_times_mean_free_path_along_best_axis_1e-16_ohm_m2": 20.2, "resistivity_times_mean_free_path_along_worst_axis_1e-16_ohm_m2": 42.8}, "ground_state": {"method": "r²SCAN", "program": "dft", "energy_above_hull_meV_per_atom": 0, "magnetic_order": "none"}, "notes_on_the_results": {"notes": ["The plasma frequency is 3.13 eV in the ab plane and 2.13 along c, with a root mean square of 2.83. On their own k-mesh, these sums have 0.41 states per eV and atom at the Fermi level.", "The resistivity times λ is 20.2 × 10⁻¹⁶ Ω m² in the ab plane and 42.8 along c, with a harmonic mean of 24.5."]}, "run_times": {"this_property": ["r²SCAN single point with band energies, 10 runs (16 atoms, 196 k-points): from 7 s (bands at 44 k-points) to 47 s (bands at 678 k-points) on 16 vCPUs (AMD EPYC), summing to 5.1 min.", "BoltzTraP2, band interpolation and Boltzmann transport, 5 runs (16 atoms, 11 bands): from 4 s (44 irreducible k-points) to 17 s (1,356 irreducible k-points) on 4 vCPUs (Intel Xeon), summing to 37 s.", "Together these used 84 vCPU-minutes."]}}